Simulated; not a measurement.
{"material": "amorphous Hf₀.₅Mg₀.₅O₀.₉₁N₀.₃₉ on InGaAs₂", "family": "amorphous insulators on silicon, germanium and other cubic channels", "design": {"channel": "InGaAs2", "host": "Hf", "guest": "Mg", "share": 0.5, "nitrogen": 0.3}, "what": "one cell of amorphous Hf₀.₅Mg₀.₅O₀.₉₁N₀.₃₉", "formula": "Hf25Mg25N20O45", "method": "Quenched from the melt with the learned potential PET-MAD, which also gave the vibrations, and relaxed with its cell in r²SCAN (our DFT code). The gap with vibrations is from one snapshot, so its difference from the gap at rest is noisy. A gap is at Γ. It passes over one filled level for every 20 anions, and up to as many empty ones that are spread over fewer than ten atoms. The optical permittivity is from r²SCAN in VASP.", "check_against_measurements": {"summary": "This method failed its check, against internal photoemission from one group on 12 channels and photoemission from seven groups on silicon. Between channels, a change in the insulator's conduction edge over the channel's valence edge was 0.68 eV off (root mean square), where 0.5 was allowed and predicting no change gives 0.70. A change of insulator was 0.69 eV off for electrons, against 0.64, and 0.87 for holes, against 0.92. Without silica, both were about twice as far off as predicting no change. Against internal photoemission, the conduction edges of insulators other than silica lay 0.5 eV too low on silicon, on average, and 0.5 eV too high on germanium. Barriers for holes were 0.7 eV too high on average, and Al₂O₃'s and HfO₂'s on silicon 0.9 to 2.3 eV too high. Nine of the alloy channels weren't compared, SiGe among them. The channel's gap, which the barrier for electrons subtracts, is unchecked, as are the density, the permittivity and the bonds.", "properties": {}}, "caveats": ["By our own rule, a cell is partly crystallised if its cations' strongest Bragg peak is over half a perfect crystal's. Glassy ones have 0.15 to 0.4 of it, and some lie between.", "The hybrid's gaps of these glasses can miss those of real films by about 2 eV either way. Silica's is 9.9 eV against a measured 8.9 (Afanas'ev and Stesmans, 2000)."], "quench_ps": 14.7, "partly_crystallised": false, "density_g_cm3": 6.783, "optical_permittivity_zz": 4.189, "gap_ev": {"r2scan": 3.088, "hse06": 3.851, "dielectric_dependent_pbe0": 4.486, "dielectric_dependent_pbe0_with_vibrations": 4.392}, "cations": {"Hf": {"anions_around": 5.8, "median_bond_angstrom": 2.12}, "Mg": {"anions_around": 4.56, "median_bond_angstrom": 2.051}}, "largest_force_left_ev_angstrom": 0.038, "structure_from_learned_potential": {"lattice_angstrom": [[11.394, 0.0, 0.0], [0.0, 11.394, 0.0], [0.0, 0.0, 11.394]], "sites_fractional": [["Hf", 0.9775, 0.1792, 0.8021], ["O", 0.0517, 0.2152, 0.6207], ["O", 0.9964, 0.7743, 0.2946], ["O", 0.5485, 0.5126, 0.3619], ["N", 0.1036, 0.445, 0.715], ["O", 0.0854, 0.7155, 0.7232], ["Hf", 0.9503, 0.7104, 0.1264], ["Hf", 0.3313, 0.2393, 0.424], ["N", 0.6281, 0.2468, 0.7479], ["Mg", 0.636, 0.8932, 0.5247], ["N", 0.8216, 0.0718, 0.7415], ["O", 0.684, 0.1431, 0.2725], ["Mg", 0.3949, 0.8993, 0.1898], ["Mg", 0.3606, 0.8409, 0.897], ["Mg", 0.9306, 0.4414, 0.0955], ["O", 0.9713, 0.345, 0.3938], ["O", 0.93, 0.5815, 0.9821], ["Mg", 0.9768, 0.1719, 0.0914], ["Mg", 0.0508, 0.9453, 0.2721], ["O", 0.0781, 0.96, 0.4488], ["Hf", 0.7062, 0.4179, 0.7258], ["Hf", 0.2894, 0.646, 0.0558], ["N", 0.9158, 0.0663, 0.2323], ["O", 0.5074, 0.7762, 0.5054], ["Hf", 0.7397, 0.1659, 0.62], ["Hf", 0.1755, 0.3427, 0.0086], ["O", 0.8558, 0.2928, 0.1413], ["N", 0.2976, 0.1522, 0.5829], ["O", 0.8605, 0.1515, 0.4827], ["N", 0.3273, 0.3477, 0.2656], ["O", 0.2083, 0.5046, 0.9522], ["N", 0.3866, 0.3315, 0.7334], ["Mg", 0.8535, 0.6313, 0.6007], ["O", 0.3706, 0.0465, 0.0857], ["Hf", 0.0925, 0.8389, 0.8681], ["Mg", 0.6262, 0.3782, 0.4594], ["O", 0.2252, 0.3773, 0.5002], ["N", 0.5772, 0.9379, 0.1885], ["O", 0.9132, 0.7956, 0.5669], ["Hf", 0.9496, 0.3603, 0.5877], ["Hf", 0.1446, 0.3644, 0.3165], ["O", 0.3459, 0.2778, 0.9767], ["Mg", 0.038, 0.1253, 0.4702], ["N", 0.3276, 0.6075, 0.6778], ["N", 0.4432, 0.0965, 0.8222], ["N", 0.7681, 0.6285, 0.4316], ["Mg", 0.8568, 0.7795, 0.4003], ["Hf", 0.6006, 0.6235, 0.4822], ["O", 0.6574, 0.6775, 0.961], ["O", 0.9742, 0.5292, 0.5421], ["Hf", 0.294, 0.1073, 0.9386], ["Hf", 0.218, 0.3052, 0.6721], ["Mg", 0.4549, 0.4933, 0.7092], ["Mg", 0.8089, 0.6663, 0.8881], ["O", 0.6093, 0.4615, 0.1436], ["Hf", 0.4343, 0.4865, 0.2238], ["N", 0.2282, 0.7295, 0.9075], ["O", 0.4499, 0.8397, 0.751], ["Mg", 0.2751, 0.1455, 0.2026], ["Hf", 0.0894, 0.8384, 0.5778], ["Hf", 0.1942, 0.5896, 0.7914], ["O", 0.116, 0.5415, 0.3583], ["Hf", 0.8469, 0.2243, 0.3152], ["O", 0.1712, 0.1859, 0.8137], ["O", 0.7654, 0.3478, 0.5625], ["O", 0.0151, 0.322, 0.9405], ["O", 0.2642, 0.9091, 0.5909], ["N", 0.7967, 0.8276, 0.1236], ["O", 0.5094, 0.2524, 0.476], ["N", 0.5925, 0.0529, 0.5905], ["N", 0.3414, 0.6385, 0.2421], ["O", 0.4126, 0.5202, 0.0483], ["N", 0.0472, 0.953, 0.715], ["O", 0.0268, 0.8569, 0.0328], ["O", 0.2049, 0.7152, 0.4939], ["Mg", 0.5447, 0.067, 0.0621], ["Mg", 0.678, 0.3012, 0.1537], ["N", 0.649, 0.9656, 0.9336], ["Mg", 0.7172, 0.5234, 0.2685], ["Mg", 0.1571, 0.5429, 0.5352], ["Mg", 0.2136, 0.037, 0.7008], ["O", 0.6955, 0.8476, 0.6807], ["O", 0.1613, 0.1645, 0.0647], ["Mg", 0.5525, 0.1049, 0.3778], ["Mg", 0.8735, 0.9353, 0.9971], ["O", 0.613, 0.2191, 0.0107], ["O", 0.0885, 0.3886, 0.1524], ["O", 0.2344, 0.8838, 0.2784], ["O", 0.3869, 0.0834, 0.3404], ["O", 0.8905, 0.8188, 0.8572], ["O", 0.5729, 0.4525, 0.8528], ["O", 0.1286, 0.6664, 0.1382], ["O", 0.7456, 0.9065, 0.3998], ["Hf", 0.1904, 0.7013, 0.3051], ["Hf", 0.5771, 0.9602, 0.7674], ["O", 0.8223, 0.5573, 0.7562], ["N", 0.8732, 0.3154, 0.7533], ["Mg", 0.2538, 0.9953, 0.4221], ["N", 0.5987, 0.5056, 0.6086], ["Hf", 0.865, 0.9034, 0.7095], ["O", 0.2322, 0.9583, 0.866], ["Hf", 0.3652, 0.7654, 0.6081], ["Hf", 0.4989, 0.2895, 0.8798], ["Mg", 0.7337, 0.1408, 0.8979], ["Hf", 0.4635, 0.1807, 0.6513], ["N", 0.1673, 0.1823, 0.3504], ["O", 0.88, 0.5622, 0.2117], ["O", 0.7278, 0.3588, 0.3227], ["O", 0.4266, 0.7872, 0.0465], ["Hf", 0.7517, 0.9705, 0.242], ["Mg", 0.959, 0.4601, 0.8382], ["O", 0.9044, 0.1022, 0.9512], ["Mg", 0.5726, 0.5409, 0.9976], ["Hf", 0.6249, 0.828, 0.0491], ["Mg", 0.9371, 0.5306, 0.3733]]}, "structure_after_r2scan": {"lattice_angstrom": [[11.302, -0.212, 0.158], [-0.212, 11.417, -0.031], [0.158, -0.031, 11.521]], "sites_fractional": [["Hf", 0.9725, 0.1798, 0.8018], ["O", 0.0487, 0.213, 0.6249], ["O", 0.9959, 0.7789, 0.293], ["O", 0.558, 0.5329, 0.3653], ["N", 0.0985, 0.4392, 0.7226], ["O", 0.0875, 0.7139, 0.7188], ["Hf", 0.9487, 0.7092, 0.1279], ["Hf", 0.3286, 0.2502, 0.4184], ["N", 0.6265, 0.2462, 0.746], ["Mg", 0.634, 0.9009, 0.5223], ["N", 0.8169, 0.0714, 0.7411], ["O", 0.6812, 0.1305, 0.2806], ["Mg", 0.3958, 0.8709, 0.1861], ["Mg", 0.3573, 0.8432, 0.8916], ["Mg", 0.9407, 0.4382, 0.0972], ["O", 0.9722, 0.3466, 0.3912], ["O", 0.9308, 0.5788, 0.984], ["Mg", 0.9729, 0.1692, 0.0899], ["Mg", 0.0454, 0.9511, 0.2822], ["O", 0.0786, 0.9654, 0.4548], ["Hf", 0.706, 0.4181, 0.725], ["Hf", 0.2863, 0.6439, 0.0492], ["N", 0.9112, 0.0624, 0.2313], ["O", 0.5092, 0.7751, 0.5054], ["Hf", 0.7443, 0.1703, 0.6216], ["Hf", 0.1748, 0.3341, 0.9892], ["O", 0.8561, 0.2905, 0.1448], ["N", 0.2925, 0.1566, 0.5805], ["O", 0.8618, 0.1522, 0.4812], ["N", 0.3325, 0.3812, 0.2894], ["O", 0.216, 0.4996, 0.9437], ["N", 0.3853, 0.3307, 0.7348], ["Mg", 0.8698, 0.6281, 0.6055], ["O", 0.3661, 0.032, 0.0817], ["Hf", 0.0896, 0.8337, 0.8649], ["Mg", 0.6303, 0.3861, 0.4638], ["O", 0.2124, 0.3773, 0.5049], ["N", 0.5744, 0.9251, 0.1816], ["O", 0.9139, 0.7971, 0.5719], ["Hf", 0.9583, 0.3623, 0.5884], ["Hf", 0.1471, 0.3702, 0.3067], ["O", 0.3459, 0.2725, 0.9763], ["Mg", 0.0404, 0.1317, 0.4703], ["N", 0.3235, 0.6031, 0.6656], ["N", 0.4362, 0.0956, 0.8167], ["N", 0.7836, 0.6196, 0.4396], ["Mg", 0.8625, 0.7771, 0.4077], ["Hf", 0.6156, 0.6309, 0.4926], ["O", 0.6568, 0.6727, 0.9569], ["O", 0.9889, 0.53, 0.5428], ["Hf", 0.2893, 0.1009, 0.9451], ["Hf", 0.2168, 0.3071, 0.6724], ["Mg", 0.4535, 0.4942, 0.7096], ["Mg", 0.8125, 0.6609, 0.8918], ["O", 0.612, 0.4673, 0.1479], ["Hf", 0.4393, 0.5128, 0.232], ["N", 0.2237, 0.7256, 0.9039], ["O", 0.4463, 0.8407, 0.7448], ["Mg", 0.2606, 0.0998, 0.2086], ["Hf", 0.0909, 0.8436, 0.581], ["Hf", 0.1913, 0.5871, 0.7862], ["O", 0.1223, 0.5473, 0.3523], ["Hf", 0.8422, 0.2199, 0.3145], ["O", 0.1676, 0.1914, 0.8224], ["O", 0.771, 0.3524, 0.5619], ["O", 0.0047, 0.3179, 0.9427], ["O", 0.2682, 0.913, 0.5936], ["N", 0.795, 0.8211, 0.1195], ["O", 0.5063, 0.2629, 0.4801], ["N", 0.5911, 0.0603, 0.5832], ["N", 0.3478, 0.6707, 0.236], ["O", 0.4108, 0.5228, 0.0589], ["N", 0.0466, 0.953, 0.7179], ["O", 0.0286, 0.8512, 0.0293], ["O", 0.2072, 0.7242, 0.4875], ["Mg", 0.5406, 0.0601, 0.0688], ["Mg", 0.6757, 0.3053, 0.1542], ["N", 0.639, 0.9652, 0.9271], ["Mg", 0.7216, 0.5222, 0.2726], ["Mg", 0.1696, 0.5478, 0.5261], ["Mg", 0.2173, 0.0398, 0.7062], ["O", 0.6904, 0.8528, 0.6732], ["O", 0.157, 0.1566, 0.0652], ["Mg", 0.5516, 0.1153, 0.395], ["Mg", 0.8808, 0.9318, 0.0016], ["O", 0.6104, 0.2154, 0.0131], ["O", 0.1032, 0.3861, 0.1415], ["O", 0.2297, 0.9047, 0.2739], ["O", 0.3891, 0.0948, 0.3425], ["O", 0.8862, 0.8181, 0.8573], ["O", 0.5741, 0.4483, 0.855], ["O", 0.1295, 0.6684, 0.1382], ["O", 0.7426, 0.8886, 0.3952], ["Hf", 0.1883, 0.7124, 0.3012], ["Hf", 0.5721, 0.9671, 0.7629], ["O", 0.8282, 0.5548, 0.7587], ["N", 0.8689, 0.3122, 0.7498], ["Mg", 0.2586, 0.0033, 0.4338], ["N", 0.602, 0.5063, 0.6107], ["Hf", 0.8602, 0.904, 0.7136], ["O", 0.2286, 0.9558, 0.8642], ["Hf", 0.3636, 0.7664, 0.6037], ["Hf", 0.5004, 0.2823, 0.8784], ["Mg", 0.7312, 0.1321, 0.9031], ["Hf", 0.4593, 0.1862, 0.6464], ["N", 0.1687, 0.188, 0.3433], ["O", 0.8873, 0.5573, 0.2147], ["O", 0.7215, 0.3539, 0.3222], ["O", 0.4274, 0.7817, 0.0296], ["Hf", 0.7456, 0.9584, 0.2417], ["Mg", 0.9533, 0.4531, 0.8413], ["O", 0.8998, 0.0971, 0.952], ["Mg", 0.5722, 0.5345, 0.9997], ["Hf", 0.6219, 0.824, 0.0379], ["Mg", 0.9407, 0.5278, 0.3772]]}, "run_times": ["r²SCAN and HSE06 on the channel's crystal in our DFT code (8 atoms): 279 s on 16 vCPUs (AMD EPYC).", "melt, quench and vibrations of the glass with PET-MAD, 6 runs (115 atoms): 2,309 to 3,335 s each on 4 vCPUs (AMD EPYC).", "r²SCAN relaxation of the glass in our DFT code, 6 runs (115 atoms): 183 to 632 s each on 16 vCPUs (AMD EPYC, Intel Xeon).", "levels of the glass in our DFT code, once with HSE06 and twice with dielectric-dependent PBE0, 6 runs (115 atoms): 439 to 1,338 s each on 16 vCPUs (AMD EPYC, Intel Xeon).", "melt and quench of the insulator on the channel with PET-MAD, 10 runs (255 atoms): 641 to 2,987 s each on 16 vCPUs (AMD EPYC, Intel Xeon).", "r²SCAN relaxation of the stack in our DFT code, 10 runs (255 atoms): 473 to 899 s each on 16 vCPUs (AMD EPYC, Intel Xeon)."]}